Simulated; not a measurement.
{"formula": "Mg2V2O7", "space_group": "P-1", "property": "refractive index and optical absorption", "method": {"name": "r²SCAN by independent particles, moved to HSE06's gap, without excitons, local fields, phonons or spin–orbit coupling", "program": "dft", "known_error": "In our tests on 54 crystals with direct gaps over 1.2 eV, it missed the refractive index measured below the gap by 3% on average, while Abbe numbers were about a quarter too high, and absorption near the edge was often only half the measured."}, "notes": ["The onsets share the error of HSE06's gap. In our tests on 35 oxides of early transition metals to which it gave over 4 eV, HSE06's gap was always wider than the measured one, mostly an edge of absorption, by 1.0 eV on average.", "The remaining notes are on the crystal's structure and ground state.", "A real form can lie above another if it is made at high pressure or temperature. DFT can also misrank two forms, as r²SCAN puts rutile above anatase, and hcp Co above bcc.", "In our tests on thirteen oxides of pentavalent V, the gap in r²SCAN was from 13% narrower than the measured one to 30% wider, and more often wider."], "values": {"refractive_index_at_long_wavelengths": 2.01, "electronic_permittivity": 4.04, "refractive_index_at_589_nm": 2.08, "refractive_index_at_589_nm_by_polarisation": {"at 35° from b": 1.97, "at 36° from a": 2.09, "at 27° from c": 2.16}, "birefringence_at_long_wavelengths": 0.167, "birefringence_at_589_nm": 0.182, "abbe_number": 22, "onset_of_direct_absorption_at_1_per_μm_eV": 4.39, "onset_above_band_gap_eV": 0.07, "onset_of_direct_absorption_at_10_per_μm_eV": 4.5, "direct_absorption_at_589_nm_per_μm": 0, "efficiency_of_an_ideal_solar_cell_0.5_μm_thick_by_direct_absorption_percent": 0.0}, "structure": {"cell": {"a": 4.93, "b": 5.406, "c": 10.592, "alpha": 101.01, "beta": 102.39, "gamma": 98.56}, "sites": [["Mg", "2i", 0.012, 0.2896, 0.084], ["Mg", "2i", 0.074, 0.2869, 0.5832], ["V", "2i", 0.3575, 0.2906, 0.8634], ["V", "2i", 0.4621, 0.1523, 0.3598], ["O", "2i", 0.1323, 0.4598, 0.7862], ["O", "2i", 0.1925, 0.0783, 0.9329], ["O", "2i", 0.2094, 0.0543, 0.4378], ["O", "2i", 0.2642, 0.6148, 0.5402], ["O", "2i", 0.2929, 0.5812, 0.0448], ["O", "2i", 0.3172, 0.2636, 0.2344], ["O", "2i", 0.3982, 0.1195, 0.7095]], "relaxed_in": "r²SCAN", "starting_structure": "a measured one from the Crystallography Open Database"}, "ground_state": {"method": "r²SCAN", "program": "dft", "energy_above_hull_meV_per_atom": 9, "magnetic_order": "none"}, "notes_on_the_results": {"notes": ["Every transition is moved up by 1.20 eV, which makes the least direct gap 4.34 eV, as in HSE06. The band gap in HSE06 is 4.32 eV, and without phonons nothing is absorbed between the two.", "The transition across r²SCAN's least direct gap, at Γ, is forbidden or nearly so: its Kane energy 2|p|²/m is under 0.01 eV. The first transition at that point whose mean Kane energy is 1 eV or more lies 1.33 eV higher.", "Some polarisation reaches 1 per μm at 4.36 eV, and at 4.46 eV all of them do, a spread of 0.10 eV.", "Up to 11 eV, the mean ε₂, smoothed, has peaks of 3.7 at 5.0 eV, 4.4 at 5.7 eV, 5.0 at 8.0 eV and 5.2 at 8.8 eV.", "The remaining notes are on the crystal's structure and ground state.", "The crystal lies 9 meV per atom above another structure of this formula, a measured one (COD 9009746) in space group P2_1/c."]}, "run_times": {"this_property": ["HSE06 single point with band energies (22 atoms, 24 k-points, bands at 2 k-points): 2.0 min on 16 vCPUs (AMD EPYC).", "r²SCAN single point with independent-particle optics, 2 runs (22 atoms, 72 k-points): 13 s (1 k-point for the optics, 54 empty bands) and 4.6 min (81 empty bands) on 16 vCPUs (AMD EPYC).", "Together these used 1.8 vCPU-hours."]}}